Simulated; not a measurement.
{"formula": "BiSnBS4", "space_group": "P2_1", "property": "dielectric response", "method": {"name": "r²SCAN perturbation theory for the field, and r²SCAN+rVV10 finite displacements for the vibrations, at 0 K", "program": "dft", "known_error": "In our tests of r²SCAN on salts of Pb or Bi, without spin–orbit coupling, the static permittivity was typically 17% from the measured one and up to 68% (12 crystals), and no electronic permittivity under 10 was compared with a measurement."}, "notes": ["r²SCAN can greatly overstate the polar distortion of a salt of Pb or Bi, and the frequencies and the static permittivity may then be well off.", "The indices and the reflectance, at normal incidence, hold well below the gap and above the vibrations, and the polarisability is by Clausius and Mossotti's relation. A single permittivity is a mean over directions, and the single index and the reflectance follow from the mean electronic permittivity. The principal indices are listed lowest first, and the birefringence is their spread.", "Tensors have x along a and y in the plane of a and b, and a Born tensor is that of the atom at its site's listed position, with a row for each direction of the field. An element's sites are numbered in the structure's order.", "The listed frequencies are harmonic, at Γ and transverse, with each degenerate set given once. Stability away from Γ wasn't calculated.", "The static permittivity is for a cell that keeps its shape, so it leaves out any part from a piezoelectric strain.", "The remaining notes are on the crystal's structure and ground state.", "Without spin–orbit coupling, the gap in r²SCAN+rVV10 of a compound of Pb, Bi or Po can be far wider than the real one, as it is in PbTe and Bi₂Te₃.", "With spin–orbit coupling a gap in r²SCAN+rVV10 is usually too narrow, so it needn't be nearer the real one than the gap without."], "structure": {"cell": {"a": 5.979, "b": 6.267, "c": 9.124, "beta": 107.63}, "sites": [["Bi", "2a", 0.1919, 0, 0.355], ["Sn", "2a", 0.2301, 0.0724, 0.9426], ["B", "2a", 0.3468, 0.4963, 0.3032], ["S", "2a", 0.0651, 0.4929, 0.3398], ["S", "2a", 0.0967, 0.4801, 0.9218], ["S", "2a", 0.4931, 0.251, 0.2826], ["S", "2a", 0.5035, 0.7403, 0.2988]], "relaxed_in": "r²SCAN+rVV10", "starting_structure": "a guess, made by putting other elements into another crystal's structure, and relaxing or resizing it with learned potentials"}, "values": {"static_permittivity": 26.8, "electronic_permittivity": 7.68, "ionic_permittivity": 19.1, "refractive_index": 2.77, "principal_refractive_indices": [2.595, 2.651, 3.046], "birefringence": 0.451, "reflectance_below_the_gap": 0.221, "electronic_polarisability_Å3_per_formula_unit": 26.8, "static_permittivity_tensor": [[10.9, 0, 0.7], [0, 52.5, 0], [0.7, 0, 17.0]], "electronic_permittivity_tensor": [[6.79, 0, 0.11], [0, 9.28, 0], [0.11, 0, 6.97]], "born_charges_e": [{"site": "Bi", "mean": 3.95, "tensor": [[2.52, -0.25, 0.63], [-0.08, 5.42, 0.29], [0.54, 0.05, 3.9]]}, {"site": "Sn", "mean": 3.0, "tensor": [[2.92, -0.23, -0.03], [0.65, 3.01, 0.05], [-0.32, -0.08, 3.06]]}, {"site": "B", "mean": 1.34, "tensor": [[1.66, 0.37, -0.01], [-0.2, 2.79, 0.24], [0.32, 0.44, -0.44]]}, {"site": "S1", "mean": -2.22, "tensor": [[-2.12, 0.14, -0.39], [0.43, -2.96, 0.34], [-0.48, 0.18, -1.59]]}, {"site": "S2", "mean": -2.31, "tensor": [[-1.97, 0.89, -0.28], [1.15, -2.55, -0.02], [0.16, 0.05, -2.41]]}, {"site": "S3", "mean": -1.84, "tensor": [[-1.26, -0.11, -0.07], [-0.45, -2.86, -0.09], [-0.06, -0.27, -1.39]]}, {"site": "S4", "mean": -1.91, "tensor": [[-1.74, 0.05, 0.15], [0.64, -2.85, -0.16], [-0.16, -0.2, -1.13]]}], "infrared_active_frequencies_cm-1": [33, 39, 49, 58, 63, 73, 75, 81, 84, 90, 96, 102, 109, 122, 131, 145, 148, 188, 196, 196, 209, 220, 223, 225, 247, 272, 279, 283, 287, 347, 353, 427, 428, 466, 467, 859, 867, 881, 889], "permittivity_that_each_adds": [0.07, 5.63, 0.7, 0.39, 0.81, 4.84, 0.09, 0.46, 0.41, 0.87, 1.05, 0.38, 0.79, 0.09, 0.02, 0.41, 0.0, 0.17, 0.13, 0.24, 0.1, 0.07, 0.04, 0.35, 0.25, 0.3, 0.0, 0.23, 0.0, 0.0, 0.03, 0.0, 0.01, 0.0, 0.0, 0.12, 0.0, 0.02, 0.05], "other_optical_frequencies_cm-1": [], "highest_polar_longitudinal_frequency_cm-1": 900}, "ground_state": {"method": "r²SCAN+rVV10", "program": "dft", "energy_above_hull_meV_per_atom": 0, "magnetic_order": "none"}, "notes_on_the_results": {"notes": ["Of the 19.1 that the ions add to the mean permittivity, 5.63 comes from the vibration at 39 cm⁻¹ (kinetic energy 43% Bi, 40% Sn and 17% S) and 4.84 from that at 73 cm⁻¹ (51% Sn and 40% S). The polar vibrations' mean frequency, weighted by what each adds and taken over inverse squares, is 57 cm⁻¹.", "The lowest optical vibration's kinetic energy is 81% Bi and 14% S, and the highest one's 84% B and 16% S."]}, "run_times": {"this_property": ["r²SCAN+rVV10 finite-difference Γ-point phonons with their ground state (14 atoms, 60 k-points): 4.4 min on 16 vCPUs (Intel Xeon).", "r²SCAN DFPT permittivity and Born charges with their ground state (14 atoms, 60 k-points, further k-points of its own for the field's response): 46 s on 16 vCPUs (AMD EPYC).", "Together these used 82 vCPU-minutes."]}}